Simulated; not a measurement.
{"formula": "Mg12Pd5Ga2", "space_group": "C2/m", "property": "orbital make-up of the electronic states", "method": {"name": "r²SCAN, with Löwdin's projections of the states", "program": "our DFT code", "known_error": "In our tests on 61 crystals, our DFT code and VASP agreed within 0.05 eV on a centre and 1 point on a share nine times in ten, but another choice of orbitals often changes a share by 10 to 60% of itself, and typically moves a centre by 0.1 eV, or by 0.3 for an early metal's d and 0.7 for a metal's p."}, "notes": ["Our DFT code projects the states on free atoms' orbitals, made orthogonal by Löwdin's method, and our own script averages over energy, so counts and shares are approximate.", "A shell's centre is the mean energy of the middle 80% of its filled states, over all its element's atoms, and its marks are the means around their 10% and 90% points. Its count includes its share of the bonds, so a formally empty shell has one too.", "Energies are from the Fermi level, and states are counted down to −12 eV, or −17 for Ga 4s and Ga 4p. A shell may have gaps between its marks, so its centre is a mean and needn't be a level. Weight in a distant band can pull a mark far out, and the centre too.", "Densities of states are of both spins, and are converged to about 5%, except beside narrow peaks and in dips. Those at the Fermi level are averaged over about 0.1 eV, so beside a steep edge they take in its tail."], "caution": "Some of these results are doubtful; see the notes after them.", "values": {"filled_shells": {"Pd 4d": {"electrons_per_atom": 9.6, "centre_eV": -3.2, "lower_mark_eV": -4.3, "upper_mark_eV": -1.9}, "Ga 4s": {"electrons_per_atom": 1.6, "centre_eV": -6.47, "lower_mark_eV": -8.3, "upper_mark_eV": -2.0}, "Ga 4p": {"electrons_per_atom": 3.5, "centre_eV": -2.59, "lower_mark_eV": -5.2, "upper_mark_eV": -0.5}}, "states_at_the_fermi_level_per_eV_per_atom": 0.32, "mean_states_per_eV_per_atom_in_ranges_from_the_fermi_level": {"−1.5 to 0 eV": 0.4, "−0.3 to 0 eV": 0.34, "0 to 0.3 eV": 0.3, "0 to 1.5 eV": 0.28}, "shares_at_the_fermi_level_percent": {"Ga 4p": 19, "Pd 4d": 11, "Ga 4s": 2, "the rest": 67}, "states_at_the_fermi_level_per_eV_per_atom_of_its_element": {"Pd 4d": 0.14, "Ga 4s": 0.057, "Ga 4p": 0.59}}, "structure": {"cell": {"a": 11.06, "b": 8.975, "c": 7.251, "beta": 100.08}, "sites": [["Mg", "4i", 0.1096, 0, 0.6578], ["Mg", "4i", 0.4036, 0, 0.7559], ["Mg", "8j", 0.11, 0.2662, 0.8935], ["Mg", "8j", 0.1715, 0.1647, 0.2925], ["Pd", "2a", 0, 0, 0], ["Pd", "4i", 0.2482, 0, 0.9965], ["Pd", "4i", 0.3772, 0, 0.3749], ["Ga", "4h", 0, 0.273, 0.5]], "relaxed_in": "r²SCAN", "starting_structure": "a calculated one from the Alexandria database"}, "ground_state": {"method": "r²SCAN", "program": "our DFT code", "energy_above_hull_meV_per_atom": 61, "magnetic_order": "none"}, "notes_on_the_results": {"notes": ["Within 1.5 eV of the Fermi level the density of states, per eV and atom and averaged over about 0.1 eV, is highest (0.47) at −1.45 eV. Within 1.5 eV of the Fermi level it is lowest (0.23) at +0.55 eV.", "The rest of the states lies in shells that aren't named, such as most elements' outer s, or in no orbital, as between the atoms. At the Fermi level it is so large that the named shells are a poor description. Most metals' empty p shells aren't projected on, so their neighbours' counts and shares take in part of that weight."]}, "run_times": {"this_property": ["Our DFT code, r²SCAN single point with density of states (19 atoms, 5×5×5 k-mesh, 900-point k-mesh for the density of states): 1.8 min on 16 vCPUs (Intel Xeon)."]}}